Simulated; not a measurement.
{"formula": "NdBO3", "space_group": "Pnma", "property": "dielectric response", "method": {"name": "r²SCAN perturbation theory, at 0 K", "program": "our DFT code", "known_error": "In our tests against measurements, in r²SCAN, electronic permittivities of main-group and closed-shell compounds were typically 4% too high (65 crystals), and static ones under 20 were 4% off (85, mostly measured at room temperature); in oxides with 4f in the core, three electronic ones were within 7% and four static ones under 30 were 1 to 22% off."}, "notes": ["The indices and the reflectance, at normal incidence, hold well below the gap and above the vibrations, and the polarisability is by Clausius and Mossotti's relation. A single permittivity is a mean over directions, and the single index and the reflectance follow from the mean electronic permittivity. The principal indices are listed lowest first, and the birefringence is their spread.", "Tensors have x along a and y in the plane of a and b, and a Born tensor is that of the atom at its site's listed position, with a row for each direction of the field. An element's sites are numbered in the structure's order.", "The listed frequencies are harmonic, at Γ and transverse, with each degenerate set given once. Stability away from Γ wasn't calculated.", "The remaining notes are on the crystal's structure and ground state.", "Nd is calculated as trivalent, with its 4f electrons held in the core, so their moment and levels are left out. Its PAW file is pslibrary's, regenerated with an added f projector that was set by agreement with VASP.", "The gap in r²SCAN is usually too narrow, but the 4f levels that are left out, above all Pr's and Tb's, can really lie inside a wide gap, and make the real one narrower still."], "values": {"static_permittivity": 13.5, "electronic_permittivity": 3.56, "ionic_permittivity": 9.96, "refractive_index": 1.89, "principal_refractive_indices": [1.825, 1.913, 1.921], "birefringence": 0.095, "reflectance_below_the_gap": 0.094, "electronic_polarisability_Å3_per_formula_unit": 6.45, "static_permittivity_tensor": [[11.3, 0, 0], [0, 15.6, 0], [0, 0, 13.7]], "electronic_permittivity_tensor": [[3.33, 0, 0], [0, 3.69, 0], [0, 0, 3.66]], "born_charges_e": [{"site": "Nd", "mean": 4.06, "tensor": [[4.01, 0, 0.15], [0, 4.08, 0], [-0.12, 0, 4.08]]}, {"site": "B", "mean": 1.98, "tensor": [[0.72, 0, 0.03], [0, 2.62, 0], [-0.03, 0, 2.61]]}, {"site": "O1", "mean": -1.97, "tensor": [[-1.6, 0, -0.31], [0, -1.88, 0], [-0.37, 0, -2.43]]}, {"site": "O2", "mean": -2.04, "tensor": [[-1.56, -0.22, 0.12], [-0.31, -2.41, 0.14], [0.2, 0.19, -2.14]]}], "infrared_active_frequencies_cm-1": [109, 115, 175, 185, 193, 221, 229, 253, 272, 358, 366, 592, 612, 637, 700, 784, 957, 960, 1287, 1306, 1313], "permittivity_that_each_adds": [1.06, 0.23, 1.15, 2.04, 1.0, 1.33, 1.69, 0.01, 0.83, 0.0, 0.01, 0.02, 0.03, 0.0, 0.15, 0.0, 0.01, 0.0, 0.2, 0.19, 0.0], "other_optical_frequencies_cm-1": [104, 104, 110, 120, 123, 144, 150, 169, 192, 194, 195, 213, 223, 239, 242, 268, 281, 298, 301, 331, 343, 344, 577, 591, 598, 608, 635, 701, 780, 949, 962, 1255, 1271, 1293, 1302, 1401], "highest_polar_longitudinal_frequency_cm-1": 1412}, "measured": ["Measured: refractive index 1.903 (at 589 nm, greatest principal value).", "Measured: static permittivity 11 (ceramic, at microwave frequency)."], "structure": {"cell": {"a": 5.744, "b": 5.048, "c": 8.1}, "sites": [["Nd", "4c", 0.2422, 0.25, 0.0848], ["B", "4c", 0.0832, 0.25, 0.7377], ["O", "4c", 0.099, 0.25, 0.5696], ["O", "8d", 0.0876, 0.0157, 0.8235]], "relaxed_in": "r²SCAN", "starting_structure": "a measured one from the Crystallography Open Database"}, "ground_state": {"method": "r²SCAN", "program": "our DFT code", "energy_above_hull_meV_per_atom": 0, "magnetic_order_without_4f_moments": "none"}, "notes_on_the_results": {"notes": ["Of the 9.96 that the ions add to the mean permittivity, 2.04 comes from the vibration at 185 cm⁻¹ (kinetic energy 70% O and 22% Nd), 1.69 from that at 229 cm⁻¹ (85% O and 12% Nd) and 1.33 from that at 221 cm⁻¹ (49% Nd, 40% O and 11% B). The lowest vibration that adds 0.1 or more is at 109 cm⁻¹ (94% O), and adds 1.06. The polar vibrations' mean frequency, weighted by what each adds and taken over inverse squares, is 181 cm⁻¹.", "The lowest optical vibration's kinetic energy is 99% Nd, and the highest one's 72% B and 28% O.", "The structure's symmetry forbids piezoelectricity."]}, "run_times": {"this_property": ["Our DFT code, r²SCAN DFPT Γ-point phonons, permittivity and Born charges with their ground state (20 atoms, 36 k-points, 144-point k-mesh for the field's response in a reduced basis): 4.3 min on 16 vCPUs (Intel Xeon)."]}}